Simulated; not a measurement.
{"formula": "HfTiO4", "space_group": "P2/c", "property": "point defect", "of": {"defect": "Nb on Ti's site"}, "method": {"name": "r²SCAN supercell at one k-point, searched from several starting structures in PBEsol, relaxed in VASP, given its energies by single points in our DFT code, corrected for its size, and set against HSE06's band edges", "program": "VASP 6.6.1 for the supercells' structures, with our DFT code for their energies, our DFT code for the band edges and the permittivity, and pydefect 0.10.1 for the correction", "known_error": "Twenty donors' levels were 0.15 eV from measured ones on average, but the seven deeper than 0.1 eV were 0.4 off and the worst 1.4; formation energies were 0.5 eV off for Schottky and Frenkel pairs, nearly all in halides, and a like calculation of neutral oxygen vacancies was 0.8 eV off. All those tests but the oxygen vacancies' had VASP's energies for the supercells, and not our DFT code's. The cells weren't relaxed again in our DFT code, which would usually change the energies only slightly. A capture's relaxation and emission peak are more sensitive to that."}, "notes": ["Charges from +1 to −1 were calculated, in a supercell of 96 atoms whose images lie 10.3 Å apart. There, at one mean-value k-point, away from Γ, VASP relaxed ten defect structures with PBEsol, and then, with r²SCAN, the best at each charge that the defect held. A relaxation stops, often at its first step in the second functional, once it is predicted to gain under 4 meV more in the first or 8 meV in the second, and that gain is counted. One that runs out of steps may have up to 50 meV left. The size correction (after Kumagai and Oba) uses a static permittivity of 19 to 44 by axis.", "Only the nearest neighbours are listed, so longer bonds may be left out. In such a compound of Ti, HSE06's gap may be too wide as well as too narrow, and the levels' depths err with it. The edges' error also passes into the formation energies of charged states, and of those with a shallow or localised carrier.", "The remaining notes are on the crystal's structure and ground state.", "In a wide-gap oxide of Ti, V, Nb, Ta, Mo or W, the gap in r²SCAN is typically 0 to 15% below the measured edge of absorption, by our tests."], "caution": "Some of these results are doubtful; see the notes after them.", "values": {"host_band_gap_eV": 4.83, "stable_charges": [1, 0], "further_charges_may_be_stable": true, "transition_levels": [{"charges": "+1/0", "above_valence_band_eV": 4.06, "below_conduction_band_eV": 0.77}], "formation_energy_with_fermi_level_at_valence_band_top_eV": {"+1": -3.28, "0": 0.78}, "formation_energy_with_fermi_level_in_mid_gap_eV": -0.87, "growth_for_these_energies": {"favours_the_defect": "most", "chemical_potentials_from_elements_at_0_K_eV": {"Nb": -2.4, "Ti": -3.81}, "in_equilibrium_with": ["the phases into which the crystal would decompose, in its place", "solid TiO₂ from the Materials Project", "solid Ti₁₅NbO₃₂ from the Materials Project"]}, "unpaired_electrons": {"+1": 0, "0": 1}, "capture_of_a_carrier": {"charge_before": 0, "captures": "hole", "zero_phonon_line_eV": 4.06, "relaxation_energy_eV": 0.82, "mean_phonon_energy_meV": 82, "huang_rhys_factor": null, "classical_barrier_to_nonradiative_capture_eV": null, "emission_peak_if_radiative_eV": 3.24, "emission_width_at_300_K_eV": 0.64}}, "structure": {"cell": {"a": 4.884, "b": 5.163, "c": 5.021, "beta": 97}, "sites": [["Hf", "2e", 0, 0.2369, 0.25], ["Ti", "2f", 0.5, 0.6971, 0.25], ["O", "4g", 0.2377, 0.0764, 0.5902], ["O", "4g", 0.2544, 0.4355, 0.9944]], "relaxed_in": "r²SCAN", "starting_structure": "a calculated one from the Alexandria database"}, "ground_state": {"method": "r²SCAN", "program": "our DFT code", "energy_above_hull_meV_per_atom": 17, "magnetic_order": "none"}, "notes_on_the_results": {"notes": ["Aligned by the mean electrostatic potential, HSE06's valence-band top lies 0.69 eV below r²SCAN's, and its conduction-band bottom 0.63 eV above r²SCAN's, whose gap is 3.51 eV with the supercell's settings. These values leave out spin–orbit coupling, which hardly changes the ground state's gap. Unless it is said below, a deep level stays put while those edges move, so its depth changes by that edge's shift.", "The formation energies and levels are from single points in our DFT code with r²SCAN, at the same k-point, on the structures that VASP relaxed: the perfect cell's and the defect's at charges of +1 and 0. The elements' energies are our DFT code's too, as the chemical potentials are. The structures, the spins, the orbitals that decide which states count and the relaxation that follows a capture are VASP's. So are r²SCAN's own gap and band edges above, and the energy by which the perfect crystal traps a carrier, which therefore compares only roughly with the energies here.", "At a charge of +1, it has 6 O at 1.89 to 2.16 Å, where Ti had 6 O at 1.84 to 2.13 Å. At a charge of 0, with one unpaired electron and 81% of the atoms' spin on one Nb, it has 6 O at 1.95 to 2.23 Å, where Ti had 6 O at 1.84 to 2.13 Å.", "These energies put the crystal 17 meV per atom above its competing phases of other formulas, which is within the functional's error, so it is taken as level with them, which narrows the chemical potentials' range or fixes them.", "At a charge of 0 the defect can capture a hole from the valence-band top, which frees 4.06 eV. The atoms then move, by 1.6 amu^½ Å in mass-weighted distance, and give 0.82 eV to phonons, so the emission peaks at 3.24 eV. Of that relaxation, 0.28 eV is the correction for the cell's size, mostly for the ions' polarisation beyond it. The motion and its forces are only those within the cell. By the forces that set off that motion, the phonons' mean energy is 82 meV. That makes the band 0.61 eV wide at half its height in the cold, and 0.64 eV at 300 K. The classical barrier to capture and the Huang–Rhys factor are too sensitive to the small forces that were left on the initial structure to be given. Any error in HSE06's gap passes into these energies. Stiff modes rule the phonons' mean energy, so a Huang–Rhys factor made from it would be a lower bound. This isn't the light of a transition within Nb's own d or f shells, which wasn't calculated. The hole is taken from its band's edge, though by this method it first traps itself in this crystal, by 0.46 eV, which would lower the zero-phonon line by as much. In our tests in GaN, this method's emission peaks were 0.15 to 0.9 eV too low.", "Where Nb has a partly filled d or f shell, its levels are less sure, since r²SCAN misplaces such a shell. At a charge of −1 the extra electrons spread widely from each of the search's usual starting structures that settled in PBEsol, whose conduction band lies too low. So four distorted starting structures were relaxed again at a k-point where that band lies 0.10 eV higher. None gave a settled structure with those electrons localised in the gap. A DX centre isn't ruled out.", "O₂ is taken as no richer than at 1000 K and 1 bar, and all else is at 0 K. With the Fermi level less than 3.28 eV above the valence-band top its energy is below zero, so it would form until it had pushed the Fermi level back."]}, "run_times": {"this_property": ["Our DFT code, r²SCAN single point, 4 runs: from 10 s (12 atoms, 90 k-points) to 98 s (96 atoms, 1 k-point, charged cell) on 4 vCPUs, summing to 3.9 min.", "Our DFT code, HSE06 single point with band energies (12 atoms, 40 k-points, bands at 5 k-points): 46 s on 16 vCPUs (AMD EPYC).", "Our DFT code, r²SCAN single point with band energies (12 atoms, 160 k-points, bands at 4 k-points): 12 s on 4 vCPUs (AMD EPYC).", "Our DFT code, r²SCAN DFPT Γ-point phonons, permittivity and Born charges with their ground state (12 atoms, 90 k-points, further k-points of its own for the field's response): 23 s on 16 vCPUs (AMD EPYC).", "pydefect, finite-size charge corrections, 11 runs: 2 to 3 s each on 4 vCPUs, summing to 27 s.", "Its runs, timed or not, include those on the perfect crystal, and any on an element, but not those behind its hull of competing phases."]}}